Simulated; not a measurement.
{"formula": "SrMg2S3", "space_group": "P-3m1", "property": "point defect", "of": {"defect": "Ni on Mg's site"}, "method": {"name": "r²SCAN supercell at one k-point, searched from several starting structures in PBEsol, corrected for its size, and set against HSE06's band edges", "program": "VASP 6.6.1, with our DFT code for the band edges and the permittivity, and pydefect 0.10.1 for the correction", "known_error": "Twenty-nine levels of Ti to Cu, nearly all in tetrahedral semiconductors, were 0.2 eV from measured ones on average, but both in gaps of over 3.5 eV were 0.8 too high; formation energies were 0.5 eV off for Schottky and Frenkel pairs, nearly all in halides, and a like calculation of neutral oxygen vacancies was 0.8 eV off."}, "notes": ["Charges from +2 to −2 were calculated, in a supercell of 54 atoms whose images lie 11.6 Å apart. There, at one mean-value k-point, away from Γ, VASP relaxed 25 defect structures with PBEsol, and then, with r²SCAN, the best at each charge that the defect held. A relaxation stops, often at its first step in the second functional, once it is predicted to gain under 4 meV more in the first or 8 meV in the second, and that gain is counted. One that runs out of steps may have up to 50 meV left. The size correction (after Kumagai and Oba) uses a static permittivity of 13.7 to 15.2 by axis.", "Where Ni has a partly filled d or f shell, its levels are less sure, since r²SCAN misplaces such a shell.", "The remaining notes are on the crystal's structure and ground state.", "The gap in r²SCAN is typically 20 to 30% too narrow, by our tests."], "caution": "Some of these results are doubtful; see the notes after them.", "structure": {"cell": {"a": 3.875, "c": 9.542}, "sites": [["Sr", "1a", 0, 0, 0], ["Mg", "2d", "1/3", "2/3", 0.3461], ["S", "1b", 0, 0, 0.5], ["S", "2d", "1/3", "2/3", 0.8029]], "relaxed_in": "r²SCAN", "starting_structure": "a calculated one from the Open Quantum Materials Database"}, "values": {"host_band_gap_eV": 3.54, "stable_charges": [2, 1, 0, -1, -2], "transition_levels": [{"charges": "+2/+1", "above_valence_band_eV": 0.3, "below_conduction_band_eV": 3.23}, {"charges": "+1/0", "above_valence_band_eV": 0.56, "below_conduction_band_eV": 2.98}, {"charges": "0/-1", "above_valence_band_eV": 2.42, "below_conduction_band_eV": 1.12}, {"charges": "-1/-2", "above_valence_band_eV": 3.13, "below_conduction_band_eV": 0.41}], "formation_energy_with_fermi_level_at_valence_band_top_eV": {"+2": -0.22, "+1": 0.09, "0": 0.64, "-1": 3.06, "-2": 6.19}, "formation_energy_with_fermi_level_in_mid_gap_eV": 0.64, "growth_for_these_energies": {"favours_the_defect": "most", "chemical_potentials_from_elements_at_0_K_eV": {"Ni": -0.21, "Mg": -2.6}, "in_equilibrium_with": ["the phases into which the crystal would decompose, in its place", "solid MgS from the Materials Project", "solid NiS"]}, "unpaired_electrons": {"+2": 0, "+1": 1, "0": 2, "-1": 1, "-2": 0}, "capture_of_a_carrier": {"charge_before": -1, "captures": "hole", "zero_phonon_line_eV": 2.42, "relaxation_energy_eV": 1.21, "mean_phonon_energy_meV": 17, "huang_rhys_factor": 70.6, "classical_barrier_to_nonradiative_capture_eV": 0.3, "emission_peak_if_radiative_eV": 1.2, "emission_width_at_300_K_eV": 0.6}}, "ground_state": {"method": "r²SCAN", "program": "our DFT code", "energy_above_hull_meV_per_atom": 76, "magnetic_order": "none"}, "notes_on_the_results": {"notes": ["Aligned by the mean electrostatic potential, HSE06's valence-band top lies 0.43 eV below r²SCAN's, and its conduction-band bottom 0.12 eV above r²SCAN's, whose gap is 2.99 eV with the supercell's settings. Unless it is said below, a deep level stays put while those edges move, so its depth changes by that edge's shift.", "At a charge of 0, with two unpaired electrons and 82% of the atoms' spin on one Ni, it has 6 S at 2.54 to 2.66 Å, where Mg had 6 S at 2.65 to 2.68 Å. At a charge of −1, with one unpaired electron and 91% of the atoms' spin on one Ni, it has 3 S at 2.27 to 2.30 Å, where Mg had 6 S at 2.65 to 2.68 Å (of which 3 S are now 3.42 to 3.53 Å away), and lies 1.0 Å off the site. At a charge of +1, with one unpaired electron and 77% of the atoms' spin on one Ni, it has 6 S at 2.36 to 2.72 Å, where Mg had 6 S at 2.65 to 2.68 Å. At a charge of +2, it has 6 S at 2.34 to 2.44 Å, where Mg had 6 S at 2.65 to 2.68 Å. At a charge of −2, it has 3 S at 2.23 Å, where Mg had 6 S at 2.65 to 2.68 Å (of which 3 S are now 3.67 Å away), and lies 1.3 Å off the site.", "These energies put the crystal 76 meV per atom above its competing phases of other formulas, so it is taken as level with them, which narrows the chemical potentials' range or fixes them.", "At a charge of −1 the defect can capture a hole from the valence-band top, which frees 2.42 eV. The atoms then move, by 7.8 amu^½ Å in mass-weighted distance, and give 1.21 eV to phonons, so the emission peaks at 1.20 eV. Of that relaxation, 0.26 eV is the correction for the cell's size, mostly for the ions' polarisation beyond it. The motion and its forces are only those within the cell. By the forces that set off that motion, the phonons' mean energy is 17 meV, and so the Huang–Rhys factor is 71. That makes the band 0.34 eV wide at half its height in the cold, and 0.60 eV at 300 K. The two states' parabolas cross 0.30 eV up, which is the classical barrier to capture without light. Any error in HSE06's gap passes into these energies. Stiff modes rule the phonons' mean energy, so the Huang–Rhys factor is a lower bound. This isn't the light of a transition within Ni's own d or f shells, which wasn't calculated. In our tests in GaN, this method's emission peaks were 0.15 to 0.9 eV too low.", "With the Fermi level less than 0.11 eV above the valence-band top, or less than 0.48 eV below the conduction-band bottom, its energy is below zero, so it would form until it had pushed the Fermi level back. No growth is in equilibrium with so unstable a crystal. Its own atoms' chemical potentials are on average 0.08 eV higher than those that are used, and one element's may be many times that, which would shift the formation energies, but not the levels.", "The level (+2/+1) lies inside r²SCAN's own valence band, and would leave the gap if it moved with that edge to HSE06's. An electron that might trap itself beside it wasn't sought. Only the nearest neighbours are listed, so longer bonds may be left out. HSE06 often makes so wide a gap too narrow, by a few tenths of an eV or, in the widest, by over 2 eV, so levels may lie further from one edge or both than is given, and one just inside the true gap may be missed. The edges' error also passes into the formation energies of charged states, and of those with a shallow or localised carrier."]}, "run_times": {"this_property": ["Our DFT code, r²SCAN single point (6 atoms, 72 k-points): 7 s on 4 vCPUs (Intel Xeon).", "Our DFT code, HSE06 single point with band energies (6 atoms, 50 k-points, bands at 2 k-points): 9 s on 16 vCPUs (AMD EPYC).", "Our DFT code, r²SCAN single point with band energies (6 atoms, 144 k-points, bands at 4 k-points): 8 s on 4 vCPUs (Intel Xeon).", "Our DFT code, r²SCAN DFPT Γ-point phonons, permittivity and Born charges with their ground state (6 atoms, 72 k-points, further k-points of its own for the field's response): 21 s on 4 vCPUs (Intel Xeon).", "pydefect, finite-size charge corrections, 25 runs: 1 to 3 s each on 4 vCPUs (AMD EPYC), summing to 63 s.", "Its runs, timed or not, include those on the perfect crystal, and any on an element, but not those behind its hull of competing phases."]}}